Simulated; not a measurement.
{"formula": "Y2O2Se", "space_group": "P6_3/mmc", "property": "large polarons", "method": {"name": "r²SCAN, by Fröhlich's model and Feynman's solution of it, from the band masses, the Born charges and the vibrations at Γ", "program": "dft", "known_error": "In our tests on six simple semiconductors and halides, the electrons' coupling lay within 20% of the value that follows from measurements in five (listed by Devreese, arXiv:cond-mat/0004497) and was half of it in CuCl (whose measured phonon we took from memory), and holes, edges of d or f bands and compounds of Pb, Bi or Po weren't tested."}, "notes": ["Spin–orbit coupling is left out. Where an edge is made of the levels of Se, other than s levels, it can change that carrier's mass severalfold, and the other values change with the mass.", "Masses are in electron masses, at the polar phonons' energy from each band edge, and α is the Fröhlich coupling. The model leaves out short-range forces, which can trap a carrier whatever its α.", "The remaining notes are on the crystal's structure and ground state.", "The gap in r²SCAN is typically 20 to 30% too narrow, by our tests."], "values": {"electron_frohlich_coupling": 1.57, "electron_polaron_binding_meV": 87, "electron_polaron_mass_m_e": 0.86, "hole_frohlich_coupling": 1.97, "hole_polaron_binding_meV": 110, "hole_polaron_mass_m_e": 1.5, "mean_longitudinal_polar_phonon_meV": 54}, "structure": {"cell": {"a": 3.826, "c": 13.682}, "sites": [["Y", "4f", "1/3", "2/3", 0.1039], ["O", "4f", "1/3", "2/3", 0.5629], ["Se", "2b", 0, 0, 0.25]], "relaxed_in": "r²SCAN", "starting_structure": "a calculated one from the Alexandria database"}, "ground_state": {"method": "r²SCAN", "program": "dft", "energy_above_hull_meV_per_atom": 0, "magnetic_order": "none"}, "notes_on_the_results": {"notes": ["ε∞ is 5.08 and ε₀ is 13.2, and 1/ε∞ − 1/ε₀, as a mean over directions, is 0.121. The longitudinal polar modes that screen most lie between 25 and 69 meV.", "Electrons, at K: the conductivity mass is 0.64, and α uses ⟨√m⟩² = 0.65. Summed over the polar modes, α is 1.57, and with a mean phonon of 54 meV the length √(ħ/2mω) is 10.4 Å. The polaron is bound by 87.1 meV, and its mass is 0.86.", "Holes, at Γ: the conductivity mass is 0.99, and α uses ⟨√m⟩² = 1.0, over 2 bands. Summed over the polar modes, α is 1.97, and with a mean phonon of 54 meV the length √(ħ/2mω) is 8.3 Å. The polaron is bound by 110 meV, and its mass is 1.5. With the band's anisotropy, the coupling is taken to add to the polaron's mass as α = 2.26 would in a round band. The bands' mixing, which is left out, would make the polaron heavier. By direction and band, the masses run from about 0.35 to 5.7 or more, so one mass stands for them only roughly."]}, "run_times": {"this_property": ["r²SCAN DFPT Γ-point phonons, permittivity and Born charges with their ground state (10 atoms, 98 k-points, further k-points of its own for the field's response): 32 s on 16 vCPUs (Intel Xeon).", "r²SCAN single point with band energies, 3 runs (10 atoms, 72 k-points): from 6 s (bands at 1 k-point) to 12 s (bands at 57 k-points) on 4 vCPUs (Intel Xeon), summing to 29 s.", "Together these used 10 vCPU-minutes."]}}